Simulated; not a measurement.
{"formula": "MgIrPtGa", "space_group": "F-43m", "property": "orbital make-up of the electronic states", "method": {"name": "r²SCAN, with Löwdin's projections of the states", "program": "our DFT code", "known_error": "In our tests on 61 crystals, our DFT code and VASP agreed within 0.05 eV on a centre and 1 point on a share nine times in ten, but another choice of orbitals often changes a share by 10 to 60% of itself, and typically moves a centre by 0.1 eV, or by 0.3 for an early metal's d and 0.7 for a metal's p."}, "notes": ["Our DFT code projects the states on free atoms' orbitals, made orthogonal by Löwdin's method, and our own script averages over energy, so counts and shares are approximate.", "A shell's centre is the mean energy of the middle 80% of its filled states, over all its element's atoms, and its marks are the means around their 10% and 90% points. Its count includes its share of the bonds, so a formally empty shell has one too.", "Energies are from the Fermi level, and states are counted down to −12 eV, or −17 for Ga 4s and Ga 4p. A shell may have gaps between its marks, so its centre is a mean and needn't be a level. Weight in a distant band can pull a mark far out, and the centre too.", "Densities of states are of both spins, and are converged to about 5%, except beside narrow peaks and in dips. Those at the Fermi level are averaged over about 0.1 eV, so beside a steep edge they take in its tail.", "The rest of the states lies in shells that aren't named, such as most elements' outer s, or in no orbital, as between the atoms. Most metals' empty p shells aren't projected on, so their neighbours' counts and shares take in part of that weight.", "These states are calculated without spin–orbit coupling, which would split Ir 5d and Pt 5d."], "values": {"filled_shells": {"Ir 5d": {"electrons_per_atom": 8.4, "centre_eV": -3.11, "lower_mark_eV": -5.6, "upper_mark_eV": -1.6}, "Pt 5d": {"electrons_per_atom": 9.1, "centre_eV": -4.28, "lower_mark_eV": -6.1, "upper_mark_eV": -2.3}, "Ga 4s": {"electrons_per_atom": 1.2, "centre_eV": -8.26, "lower_mark_eV": -10.2, "upper_mark_eV": -3.3}, "Ga 4p": {"electrons_per_atom": 2.5, "centre_eV": -4.88, "lower_mark_eV": -7.6, "upper_mark_eV": -1.6}}, "states_at_the_fermi_level_per_eV_per_atom": 0.38, "mean_states_per_eV_per_atom_in_ranges_from_the_fermi_level": {"−1.5 to 0 eV": 0.22, "−0.3 to 0 eV": 0.24, "0 to 0.3 eV": 0.51, "0 to 1.5 eV": 0.4}, "shares_at_the_fermi_level_percent": {"Ir 5d": 37, "Pt 5d": 27, "Ga 4p": 17, "Ga 4s": 2, "the rest": 16}, "states_at_the_fermi_level_per_eV_per_atom_of_its_element": {"Ir 5d": 0.57, "Pt 5d": 0.42, "Ga 4s": 0.029, "Ga 4p": 0.26}}, "structure": {"cell": {"a": 6.132}, "sites": [["Mg", "4a", 0, 0, 0], ["Ir", "4c", 0.25, 0.25, 0.25], ["Pt", "4d", 0.75, 0.75, 0.75], ["Ga", "4b", 0.5, 0.5, 0.5]], "relaxed_in": "r²SCAN", "starting_structure": "a calculated one from the Alexandria database"}, "ground_state": {"method": "r²SCAN", "program": "our DFT code", "energy_above_hull_meV_per_atom": 82, "magnetic_order": "none"}, "notes_on_the_results": {"notes": ["Within 1.5 eV of the Fermi level the density of states, per eV and atom and averaged over about 0.1 eV, is highest (0.54) at +0.30 eV. Within 1.5 eV of the Fermi level it is lowest (0.12) at −0.40 eV."]}, "run_times": {"this_property": ["Our DFT code, r²SCAN single point with density of states (4 atoms, 10×10×10 k-mesh, 19×19×19 k-mesh for the density of states): 12 s on 4 vCPUs (AMD EPYC)."]}}